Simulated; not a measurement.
{"formula": "Eu6TaO12", "space_group": "R-3", "property": "band gap", "method": {"name": "HSE06, without phonons or spin–orbit coupling", "program": "dft", "known_error": "In our tests HSE06 and r²SCAN disagreed on which magnets are half-metals, as on Co₂MnSi and Co₂FeSi, and we have no test of one spin's gap against measurement."}, "notes": ["HSE06 exaggerates a metal's splitting of the spins, and can make a half-metal of one that really has no such gap, or no moments.", "The calculation keeps the crystal's symmetry, so it could miss a gap that needs orbitals or charges to order, or atoms to pair.", "The remaining notes are on the crystal's structure and ground state.", "r²SCAN can make the volume of a compound of divalent Eu 5% too small. It also binds trivalent Eu too weakly, by about 0.6 eV for each Eu atom beyond its usual error, in our test against measurement.", "r²SCAN can choose the wrong magnetic order in a metal."], "caution": "The crystal's structure or ground state is in some doubt; see the notes after the results.", "structure": {"cell": {"a": 9.912, "c": 9.512}, "sites": [["Eu", "18f", 0.0487, 0.2584, 0.6527], ["Ta", "3a", 0, 0, 0], ["O", "18f", 0.0335, 0.2249, 0.4017], ["O", "18f", 0.0408, 0.1896, 0.8906]], "relaxed_in": "r²SCAN", "starting_structure": "a guess, made by putting other elements into another crystal's structure, and relaxing or resizing it with learned potentials"}, "values": {"band_gap_eV": 0.0, "gap_of_one_spin_eV": 6.23}, "ground_state": {"method": "r²SCAN", "program": "dft", "energy_above_hull_meV_per_atom": 0, "band_gap_eV": 0.0, "band_gap_with_spin_orbit_eV": 0.0, "magnetic_order": "ferromagnetic"}, "notes_on_the_results": {"notes": ["It is a half-metal in HSE06: the minority spin has a gap of 6.23 eV, with the Fermi level about 0.8 eV above the gap's lower edge.", "In r²SCAN it is a half-metal too.", "The remaining notes are on the crystal's structure and ground state.", "Its Eu has a moment of about 6 μB, which marks it as trivalent, or nearly so. The real trivalent ion has no moment in its ground state, since its orbital moment, which is left out here, cancels its spin. r²SCAN also puts its one empty majority-spin 4f level at or just above the Fermi level, which closes any real gap or makes it far too narrow.", "r²SCAN puts europium's filled 4f states too high, which often closes a gap, and then makes its magnetic order unreliable. In that functional the crystal's electrons nearly fill whole bands, so the real one may well be a semiconductor."]}, "run_times": {"this_property": ["HSE06 single point with band energies (19 atoms, 4×4×4 k-mesh, bands at 5 k-points, spin-polarised): 3.3 min on 16 vCPUs (Intel Xeon).", "HSE06 single point with band energies (19 atoms, 4×4×4 k-mesh, bands at 5 k-points, spin-polarised): 1.7 min on 32 vCPUs (AMD EPYC).", "PBEsol+U single point, 2 runs (19 atoms, 3×3×3 k-mesh, spin-polarised): 20 to 22 s each on 4 vCPUs (Intel Xeon).", "PBEsol+U search for the lowest filling of the orbitals (19 atoms, 3×3×3 k-mesh, spin-polarised, light settings): 4.4 min on 4 vCPUs (Intel Xeon).", "Together these used 2.1 vCPU-hours."]}}